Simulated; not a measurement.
{"formula": "Pb3O2(CO3)", "space_group": "Pnma", "property": "relaxed structure and formation energy", "method": {"name": "r²SCAN+rVV10", "program": "dft", "known_error": "On layered crystals in our tests, it missed measured formation enthalpies by 0.08 eV per atom and volumes by 1.9% on average. Its competing phases and elements may have used any of our builds. Put on one zero, their energies agreed within 0.13 meV per atom in nine of ten, but about one magnetic run in fifty ended in another state."}, "notes": ["The values with spin–orbit coupling rest on a further run, with no atom moved. All the others leave it out. In our tests on four compounds of Pb, formation energies lay 0.12 eV per atom below measured enthalpies on average without the coupling, and 0.03 below with it.", "The hull is built from a list of measured and predicted phases of these elements, in the same method. Most of those were relaxed by a learned potential and then loosely by DFT, which in a few left the potential's cell as it was.", "Without spin–orbit coupling, which lowers free atoms of Tl, Pb, Bi and Po, the cohesive energy is too high.", "A label such as Pb1 counts that element's sites, in the structure's order.", "The formation energy is relative to fcc Pb, graphite and O₂ molecules.", "Our list of phases has no other structure of this formula, so none was compared.", "The gap in r²SCAN+rVV10 is typically 20 to 30% too narrow, by our tests.", "With spin–orbit coupling a gap in r²SCAN+rVV10 is usually too narrow, so it needn't be nearer the real one than the gap without."], "caution": "Some of these results are doubtful; see the notes after them.", "structure": {"cell": {"a": 22.037, "b": 9.07, "c": 5.716}, "sites": [["Pb", "4c", 0.072, 0.25, 0.2079], ["Pb", "4c", 0.1857, 0.25, 0.7056], ["Pb", "8d", 0.0689, 0.5237, 0.709], ["Pb", "8d", 0.1753, 0.5492, 0.2072], ["C", "4c", 0.2949, 0.25, 0.2044], ["C", "4c", 0.4654, 0.25, 0.7327], ["O", "4c", 0.0221, 0.25, 0.7041], ["O", "4c", 0.3546, 0.25, 0.1983], ["O", "8d", 0.0617, 0.626, 0.202], ["O", "8d", 0.1291, 0.0978, 0.9547], ["O", "8d", 0.1288, 0.0984, 0.4579], ["O", "8d", 0.2329, 0.6256, 0.707]], "relaxed_in": "r²SCAN+rVV10", "before_relaxation": {"source": "a measured one from the Crystallography Open Database", "space_group": "Pnma", "cell": {"a": 22.194, "b": 9.108, "c": 5.74}, "sites": [["Pb", "4c", 0.0726, 0.25, 0.2172], ["Pb", "4c", 0.1856, 0.25, 0.7145], ["Pb", "8d", 0.0699, 0.5226, 0.7179], ["Pb", "8d", 0.1748, 0.5487, 0.2155], ["C", "4c", 0.293, 0.25, 0.201], ["C", "4c", 0.464, 0.25, 0.741], ["O", "4c", 0.023, 0.25, 0.713], ["O", "4c", 0.354, 0.25, 0.215], ["O", "8d", 0.0612, 0.625, 0.21], ["O", "8d", 0.1279, 0.097, 0.968], ["O", "8d", 0.1288, 0.098, 0.466], ["O", "8d", 0.236, 0.627, 0.714]]}}, "values": {"formation_energy_eV_per_atom": -1.42, "energy_above_hull_meV_per_atom": 9, "cohesive_energy_eV_per_atom": 4.89, "band_gap_eV": 2.85, "gap_is_direct": false, "least_direct_gap_eV": 2.94, "density_g_per_cm3": 8.3, "volume_Å3_per_atom": 15.87, "magnetic_order": "none", "formation_energy_with_spin_orbit_eV_per_atom": -1.332, "band_gap_with_spin_orbit_eV": 2.72, "least_direct_gap_with_spin_orbit_eV": 2.83, "dimensions_of_bonding": 3, "is_polar": false, "nearest_neighbours_Å": {"C–O": 1.28, "Pb–O": 2.21}, "neighbours": {"Pb1 and Pb2": "4 O at 2.34 to 2.36 Å [PbO₄, all to one side, with angles of 71 to 116°]", "Pb3": "6 O (2 at 2.22 to 2.24 and 4 at 2.66 to 3.05 Å, the nearest two 79° apart) [1 more O at 3.22 Å]", "Pb4": "4 O (2 at 2.21, 1 at 2.57 and 1 at 2.60 Å, the nearest two 81° apart) [PbO₄, all to one side, with angles of 73 to 157°]", "C1 and C2": "3 O at 1.28 to 1.32 Å", "O1 and O2": "1 C at 1.30 to 1.32 Å and 2 Pb at 2.66 to 2.69 Å", "O3": "1 C at 1.29 Å and 3 Pb (1 at 2.60, 1 at 2.97 and 1 at 3.05 Å)", "O4 and O5": "4 Pb at 2.21 to 2.36 Å", "O6": "1 C at 1.28 Å and 1 Pb at 2.57 Å (C–O–Pb 157°)"}, "shortest_distances_of_other_pairs_Å": {"Pb–C": 3.39, "Pb–Pb": 3.54}, "lowest_mixture_of_other_formulas": [{"formula": "Pb2O(CO3)", "space_group": "P2_12_12_1", "share_of_atoms": 0.778, "formation_energy_eV_per_atom": -1.475, "structure_is_from": "the Materials Project"}, {"formula": "PbO", "space_group": "P4/nmm", "share_of_atoms": 0.222, "formation_energy_eV_per_atom": -1.271, "structure_is_from": "the Materials Project"}], "energy_above_that_mixture_meV_per_atom": 9}, "measured": ["Measured at an unlisted temperature: a = 22.194 Å, b = 9.108 Å and c = 5.740 Å (Krivovichev and Burns, Mineralogical Magazine, 2000; COD 9011812). The relaxed volume is 1.5% smaller. In the measured cell, the relaxed fractional coordinates put every atom within 0.10 Å of its measured place.", "Measured: formation enthalpy -273 kcal/mol (298 K).", "Measured: formation enthalpy -1142 kJ/mol (298 K).", "Measured: volume 16.12 Å³/atom (diffraction)."], "notes_on_the_results": {"notes": ["DFT reaches this structure both by itself and after a learned potential has taken the relaxation's first steps. No distortion of lower symmetry was looked for, except any that an order of spins or orbitals brings, so the crystal may be unstable against one.", "Through their 4 O, Pb1 and Pb2 each share edges with 4 Pb, and corners with 4 Pb (Pb–O–Pb 111 to 120°). Through its 6 O, Pb3 shares edges with 3 Pb, and corners with 6 Pb (Pb–O–Pb 101 to 144°) and 4 C. Through its 4 O, Pb4 shares edges with 3 Pb, and corners with 2 Pb (Pb–O–Pb 120°) and 2 C. Through its 3 O, C1 shares corners with 4 Pb. Through its 3 O, C2 shares corners with 8 Pb.", "The strongest bonds, judged by their lengths, form layers, but the longer bonds between those add up to enough for the network to count as three-dimensional. They wouldn't if all were about 0.1 Å longer, so calling it three-dimensional says little about how firmly the layers hold.", "The relaxed crystal is itself among the listed phases, and the Materials Project or the COD lists a sample in its space group.", "No moments survive from a start with parallel spins.", "The band gap is indirect, from a point near k = (0, 0.5, 0.17) to a point near k = (0, 0, 0.31). The least direct gap lies at a point near k = (0, 0, 0.31). Here k is in the reciprocal axes of the conventional cell.", "Its band edges weren't searched for again with spin–orbit coupling, so its gap with that may be too wide."]}, "run_times": {"relaxation_and_ground_state": ["The learned potential PET-MAD, first guess at the structure, which DFT may not use (72 atoms): 31 s on 4 vCPUs (AMD EPYC).", "r²SCAN+rVV10 single point (72 atoms, 12 k-points, spin-polarised): 4 s on one H100 GPU.", "r²SCAN+rVV10 single point, 2 runs (72 atoms): 39 s (8 k-points) and 71 s (12 k-points, spin-polarised) on 4 vCPUs (Intel Xeon 6975P-C).", "r²SCAN+rVV10 relaxation (72 atoms, 12 k-points, 10 steps): 2.2 min on 4 vCPUs (Intel Xeon).", "r²SCAN+rVV10 relaxation, 2 runs (72 atoms): 41 s (8 k-points, 8 steps) and 41 s (32 k-points, 2 steps) on 16 vCPUs.", "r²SCAN+rVV10 single point with band energies, 2 runs (72 atoms, 12 k-points): 31 s (bands at 17 k-points) and 74 s (bands at 35 k-points) on 16 vCPUs (Intel Xeon).", "r²SCAN+rVV10+SOC single point with band energies (72 atoms, 8 k-points, bands at 14 k-points): 69 s on 16 vCPUs (AMD EPYC 9R45).", "Together these used 87 vCPU-minutes and 4 s of an H100."]}}